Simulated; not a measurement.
{"series": "Responses to fields and strains: Hf0.5Zr0.5O2 with n Y on cation sites, n Gd on cation sites and n anion vacancies, in a cell of 32 formula units, stress-free", "what_changes": "the number n", "about": "These values are gathered from the members' own records, and the series may have further members that aren't given here. A pair of members is compared in the methods that have both. The methods disagree on it if two put it in opposite orders, each by more than any stated margin, and it's otherwise too close to tell if one is within that margin. Signs are counted likewise. A percentage is null where the mean size is within the margin. Agreement between methods doesn't show that they're right.", "quantities": [{"quantity": "the polar phase's mean static permittivity", "methods_and_checks": ["DFT, for one domain at 0 K, from structures that the learned potential PET-MAD proposed. Each functional has its own relaxations. Against measurements, the static permittivity of stress-free cells in r²SCAN+rVV10 had errors of −31 to +145% (8 values) in HfO2 and its alloys and −11 to +27% (6 values) in ZrO2 and its alloys."], "members": [{"member": "n = 0 (Hf16Zr16O64)", "r²SCAN+rVV10": 22.9, "r²SCAN": 23.6, "PBEsol": 24.2, "LDA": 22.7, "HSE06": 22.7}, {"member": "n = 1 (Hf15Zr15YGdO63)", "r²SCAN+rVV10": 22.9, "r²SCAN": 23.7, "PBEsol": 24.3, "LDA": 22.9, "HSE06": 22.8}, {"member": "n = 2 (Hf14Zr14Y2Gd2O62)", "r²SCAN+rVV10": 24.0, "r²SCAN": 24.4, "PBEsol": 25.7, "LDA": 24.8, "HSE06": 23.8}], "agreement": {"margin": 0.2, "all methods": {"on_each_member's_sign": {"agree": 3, "disagree": 0}, "on_each_pair's_order": {"agree": 2, "disagree": 0, "too_close_to_tell": 1}}, "r²SCAN against r²SCAN+rVV10": {"on_each_member's_sign": {"agree": 3, "disagree": 0}, "on_each_pair's_order": {"agree": 2, "disagree": 0, "too_close_to_tell": 1}, "mean_difference": 0.633, "mean_absolute_difference_as_percent_of_the_mean_size": 2.7, "mean_absolute_difference_in_changes_between_members_as_percent_of_their_mean_size": 36.4}, "PBEsol against r²SCAN+rVV10": {"on_each_member's_sign": {"agree": 3, "disagree": 0}, "on_each_pair's_order": {"agree": 2, "disagree": 0, "too_close_to_tell": 1}, "mean_difference": 1.47, "mean_absolute_difference_as_percent_of_the_mean_size": 6.3, "mean_absolute_difference_in_changes_between_members_as_percent_of_their_mean_size": 36.4}, "LDA against r²SCAN+rVV10": {"on_each_member's_sign": {"agree": 3, "disagree": 0}, "on_each_pair's_order": {"agree": 2, "disagree": 0, "too_close_to_tell": 1}, "mean_difference": 0.2, "mean_absolute_difference_as_percent_of_the_mean_size": 1.4, "mean_absolute_difference_in_changes_between_members_as_percent_of_their_mean_size": 90.9}, "HSE06 against r²SCAN+rVV10": {"on_each_member's_sign": {"agree": 3, "disagree": 0}, "on_each_pair's_order": {"agree": 2, "disagree": 0, "too_close_to_tell": 1}, "mean_difference": -0.167, "mean_absolute_difference_as_percent_of_the_mean_size": 0.7, "mean_absolute_difference_in_changes_between_members_as_percent_of_their_mean_size": 9.1}}}, {"quantity": "the polar phase's e33, in C/m²", "methods_and_checks": ["DFT, for one domain at 0 K, from structures that the learned potential PET-MAD proposed. Each functional has its own relaxations. Signs are for an axis along the polarisation, as counted from the fluorite structure. This quantity wasn't checked against measurements in HfO2 or ZrO2."], "members": [{"member": "n = 0 (Hf16Zr16O64)", "r²SCAN+rVV10": -1.52, "r²SCAN": -1.37, "PBEsol": -1.44, "LDA": -1.61, "HSE06": -1.35}, {"member": "n = 1 (Hf15Zr15YGdO63)", "r²SCAN+rVV10": -1.5, "r²SCAN": -1.32, "PBEsol": -1.38, "LDA": -1.58, "HSE06": -1.25}, {"member": "n = 2 (Hf14Zr14Y2Gd2O62)", "r²SCAN": -0.65, "PBEsol": -0.66, "LDA": -0.87, "HSE06": -0.57}]}, {"quantity": "the polar phase's d33 with its plane clamped, in pm/V", "methods_and_checks": ["DFT, for one domain at 0 K, from structures that the learned potential PET-MAD proposed. Each functional has its own relaxations. Signs are for an axis along the polarisation, as counted from the fluorite structure. This quantity wasn't checked against measurements in HfO2 or ZrO2."], "members": [{"member": "n = 0 (Hf16Zr16O64)", "r²SCAN+rVV10": -3.88, "r²SCAN": -3.48, "PBEsol": -3.82, "LDA": -4.16, "HSE06": -3.32}, {"member": "n = 1 (Hf15Zr15YGdO63)", "r²SCAN+rVV10": -4.05, "r²SCAN": -3.52, "PBEsol": -3.84, "LDA": -4.26, "HSE06": -3.23}, {"member": "n = 2 (Hf14Zr14Y2Gd2O62)", "r²SCAN": -1.6, "PBEsol": -1.59, "LDA": -2.12, "HSE06": -1.35}]}, {"quantity": "the tetragonal phase's mean static permittivity", "methods_and_checks": ["DFT, for one domain at 0 K, from structures that the learned potential PET-MAD proposed. Each functional has its own relaxations. Against measurements, the static permittivity of stress-free cells in r²SCAN+rVV10 had errors of −31 to +145% (8 values) in HfO2 and its alloys and −11 to +27% (6 values) in ZrO2 and its alloys."], "members": [{"member": "n = 0 (Hf16Zr16O64)", "r²SCAN+rVV10": 60.2, "r²SCAN": 77.3, "PBEsol": 63.4, "LDA": 46.2, "HSE06": 62.9}, {"member": "n = 1 (Hf15Zr15YGdO63)", "r²SCAN+rVV10": 47.1, "r²SCAN": 61.0, "PBEsol": 49.6, "LDA": 38.6, "HSE06": 51.7}, {"member": "n = 2 (Hf14Zr14Y2Gd2O62)", "note": "In r²SCAN+rVV10 it's nearer to the cubic phase than to the tetragonal one. In every method the tetragonal cell has distorted with the cell's own period, and only 62% of the Hf and Zr that could have eight bonds keep them. That can halve its permittivity.", "r²SCAN+rVV10": 29.3, "r²SCAN": 31.5, "PBEsol": 31.6, "LDA": 28.0, "HSE06": 29.5}], "agreement": {"margin": 0.5, "all methods": {"on_each_member's_sign": {"agree": 3, "disagree": 0}, "on_each_pair's_order": {"agree": 3, "disagree": 0}}, "r²SCAN against r²SCAN+rVV10": {"on_each_member's_sign": {"agree": 3, "disagree": 0}, "on_each_pair's_order": {"agree": 3, "disagree": 0}, "mean_difference": 11.1, "mean_absolute_difference_as_percent_of_the_mean_size": 24.3, "mean_absolute_difference_in_changes_between_members_as_percent_of_their_mean_size": 48.2}, "PBEsol against r²SCAN+rVV10": {"on_each_member's_sign": {"agree": 3, "disagree": 0}, "on_each_pair's_order": {"agree": 3, "disagree": 0}, "mean_difference": 2.67, "mean_absolute_difference_as_percent_of_the_mean_size": 5.9, "mean_absolute_difference_in_changes_between_members_as_percent_of_their_mean_size": 2.9}, "LDA against r²SCAN+rVV10": {"on_each_member's_sign": {"agree": 3, "disagree": 0}, "on_each_pair's_order": {"agree": 3, "disagree": 0}, "mean_difference": -7.93, "mean_absolute_difference_as_percent_of_the_mean_size": 17.4, "mean_absolute_difference_in_changes_between_members_as_percent_of_their_mean_size": 41.1}, "HSE06 against r²SCAN+rVV10": {"on_each_member's_sign": {"agree": 3, "disagree": 0}, "on_each_pair's_order": {"agree": 3, "disagree": 0}, "mean_difference": 2.5, "mean_absolute_difference_as_percent_of_the_mean_size": 5.5, "mean_absolute_difference_in_changes_between_members_as_percent_of_their_mean_size": 14.2}}}, {"quantity": "the monoclinic phase's mean static permittivity", "methods_and_checks": ["DFT, for one domain at 0 K, from structures that the learned potential PET-MAD proposed. Each functional has its own relaxations. Against measurements, the static permittivity of stress-free cells in r²SCAN+rVV10 had errors of −31 to +145% (8 values) in HfO2 and its alloys and −11 to +27% (6 values) in ZrO2 and its alloys."], "members": [{"member": "n = 0 (Hf16Zr16O64)", "r²SCAN+rVV10": 18.5, "r²SCAN": 18.8, "PBEsol": 19.4, "LDA": 18.5, "HSE06": 18.1}, {"member": "n = 1 (Hf15Zr15YGdO63)", "r²SCAN+rVV10": 18.2, "r²SCAN": 18.6, "PBEsol": 19.1, "LDA": 18.1, "HSE06": 17.9}, {"member": "n = 2 (Hf14Zr14Y2Gd2O62)", "r²SCAN+rVV10": 18.2, "r²SCAN": 18.7, "PBEsol": 19.2, "LDA": 18.1, "HSE06": 18.0}], "agreement": {"margin": 0.2, "all methods": {"on_each_member's_sign": {"agree": 3, "disagree": 0}, "on_each_pair's_order": {"agree": 0, "disagree": 0, "too_close_to_tell": 3}}, "r²SCAN against r²SCAN+rVV10": {"on_each_member's_sign": {"agree": 3, "disagree": 0}, "on_each_pair's_order": {"agree": 0, "disagree": 0, "too_close_to_tell": 3}, "mean_difference": 0.4, "mean_absolute_difference_as_percent_of_the_mean_size": 2.2, "mean_absolute_difference_in_changes_between_members_as_percent_of_their_mean_size": 66.7}, "PBEsol against r²SCAN+rVV10": {"on_each_member's_sign": {"agree": 3, "disagree": 0}, "on_each_pair's_order": {"agree": 1, "disagree": 0, "too_close_to_tell": 2}, "mean_difference": 0.933, "mean_absolute_difference_as_percent_of_the_mean_size": 5.1, "mean_absolute_difference_in_changes_between_members_as_percent_of_their_mean_size": 33.3}, "LDA against r²SCAN+rVV10": {"on_each_member's_sign": {"agree": 3, "disagree": 0}, "on_each_pair's_order": {"agree": 2, "disagree": 0, "too_close_to_tell": 1}, "mean_difference": -0.0667, "mean_absolute_difference_as_percent_of_the_mean_size": 0.4, "mean_absolute_difference_in_changes_between_members_as_percent_of_their_mean_size": 33.3}, "HSE06 against r²SCAN+rVV10": {"on_each_member's_sign": {"agree": 3, "disagree": 0}, "on_each_pair's_order": {"agree": 0, "disagree": 0, "too_close_to_tell": 3}, "mean_difference": -0.3, "mean_absolute_difference_as_percent_of_the_mean_size": 1.6, "mean_absolute_difference_in_changes_between_members_as_percent_of_their_mean_size": 66.7}}}]}